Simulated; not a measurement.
{"formula": "Y10RuIn3", "space_group": "P6_3/mmc", "property": "Mössbauer parameters", "of": {"nucleus": "99Ru"}, "method": {"name": "r²SCAN", "program": "dft", "known_error": "In our tests its isomer shifts missed 11 measured ones by 0.06 mm/s on average, of a range of 1.9."}, "notes": ["The parameters are for atoms at rest. Velocities are for the γ ray of 89.4 keV. The coupling is eQVzz, for the excited level's tabulated quadrupole moment Q of +231 mb (Stone, IAEA, INDC(NDS)-0833, 2021).", "The isomer shift is against Ru metal, from the density at the nucleus by a straight line that is fitted to the measured shifts of 11 sites. Four of those are complex ions, which we calculated in salts of our own choice. We haven't compared this nucleus's calculated couplings with measured ones.", "Spin–orbit coupling is left out, which can move the gradients at and beside In. In our tests it moved some heavy elements' by next to nothing, and Bi's in Bi₂Se₃ by over half."], "values": {"sites": {"Ru": {"isomer_shift_mm_per_s": 0.32, "quadrupole_coupling_mm_per_s": 0.98, "Vzz_1e21_V_per_m2": 12.6, "asymmetry": 0, "Vzz_axis": "along c"}}}, "structure": {"cell": {"a": 9.826, "c": 9.666}, "sites": [["Y", "2a", 0, 0, 0], ["Y", "6h", 0.5401, 0.0802, 0.25], ["Y", "12k", 0.2106, 0.4212, 0.0615], ["Ru", "2c", "1/3", "2/3", 0.25], ["In", "6h", 0.8819, 0.7638, 0.25]], "relaxed_in": "r²SCAN", "starting_structure": "a guess, made by putting other elements into another crystal's structure, and relaxing or resizing it with learned potentials"}, "ground_state": {"method": "r²SCAN", "program": "dft", "energy_above_hull_meV_per_atom": 4, "magnetic_order": "none"}, "notes_on_the_results": {"notes": ["By Löwdin's projections, Ru's d orbitals hold 7.59 electrons, and dxy + dx²−y² − (dxz + dyz)/2 − dz² is −0.06, with z along the axis of Vzz. These counts move charge from anions to cations, so they compare only between sites with like neighbours, and to about 0.03 electron. A positive imbalance makes Vzz more positive, but uneven p orbitals, which aren't counted, often outweigh it."]}, "run_times": {"this_property": ["r²SCAN single point with electric field gradients, 2 runs (28 atoms): 25 s (5×5×5 k-mesh) and 34 s (162 k-points) on 16 vCPUs (Intel Xeon).", "r²SCAN single point (28 atoms, 5×5×5 k-mesh): 15 s on 16 vCPUs (AMD EPYC).", "Together these used 20 vCPU-minutes."]}}